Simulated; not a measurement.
{"formula": "PaPuO4", "space_group": "I4_1/amd", "property": "refractive index and optical absorption", "method": {"name": "r²SCAN by independent particles, moved to HSE06's gap, without excitons, local fields, phonons or spin–orbit coupling", "program": "dft", "known_error": "We have no test on magnets, and in our tests on 54 other crystals with direct gaps over 1.2 eV, it missed the refractive index measured below the gap by 3% on average."}, "notes": ["Spin–orbit coupling, which is left out, splits a partly filled f shell, and may change the gap and this spectrum markedly.", "The onsets share the error of HSE06's gap. In our tests on four magnetic dioxides of actinides, HSE06 missed the measured gap by 0.3 eV on average.", "Coordinates of k are in the reciprocal axes of the conventional cell.", "The remaining notes are on the crystal's structure and ground state.", "Few compounds of Pa have been made, so a missing competing phase is likelier than usual.", "A partly filled 5f shell has several states in r²SCAN, and a calculation can end in one that is up to 0.1 eV per atom above the lowest, with another gap and another ranking of the magnetic orders.", "r²SCAN puts the filled 5f levels of plutonium too high and the empty ones too low, so the real gap may be much wider than r²SCAN's, as it was by 1.5 to 2 eV in our tests of three dioxides.", "The ground state's two gaps alone don't show whether spin–orbit coupling has inverted the bands.", "r²SCAN can choose the wrong magnetic order, or give one to a crystal that really has none."], "caution": "Some of these results are doubtful; see the notes after them.", "values": {"refractive_index_at_long_wavelengths": 2.73, "electronic_permittivity": 7.46, "refractive_index_at_589_nm": 3.1, "refractive_index_at_589_nm_by_polarisation": {"across c": 3.23, "along c": 2.91}, "birefringence_at_long_wavelengths": 0.124, "birefringence_at_589_nm": 0.701, "abbe_number": null, "onset_of_direct_absorption_at_1_per_μm_eV": 1.64, "onset_above_band_gap_eV": 0.09, "onset_of_direct_absorption_at_10_per_μm_eV": 1.68, "direct_absorption_at_589_nm_per_μm": 27, "efficiency_of_an_ideal_solar_cell_0.5_μm_thick_by_direct_absorption_percent": 28.0}, "structure": {"origin_choice": 2, "cell": {"a": 5.456, "c": 10.846}, "sites": [["Pa", "4a", 0, 0.75, 0.125], ["Pu", "4b", 0, 0.25, 0.375], ["O", "16f", 0.2352, 0, 0]], "relaxed_in": "r²SCAN", "starting_structure": "a calculated one from the Materials Project"}, "ground_state": {"method": "r²SCAN", "program": "dft", "energy_above_hull_meV_per_atom": 0, "magnetic_order": "ferromagnetic", "kind_of_order_is_decided_in_this_method": false}, "notes_on_the_results": {"notes": ["Every transition is moved up by 1.29 eV, which makes the least direct gap 1.64 eV, as in HSE06. The band gap in HSE06 is 1.56 eV, and without phonons nothing is absorbed between the two.", "The transition across r²SCAN's least direct gap, at a point near k = (0.37, 0.33, 0.2), is weak: its Kane energy 2|p|²/m is 0.03 eV, as a mean over polarisations (0.02 across c and 0.05 along c). That is summed over the 2 transitions within about 0.03 eV of the lowest. No transition at that point up to 3.0 eV higher has a mean Kane energy of 1 eV. But absorption is strong just above that gap, so the transition across the least direct gap doesn't describe the edge.", "The polarisations' onsets lie close together: their spread, from where one reaches 1 per μm to where all do, is 0.01 eV.", "Up to 9 eV, the mean ε₂, smoothed by 0.1 eV, has peaks of 9.0 at 2.3 eV and 6.2 at 6.2 eV.", "Light of 589 nm lies above the direct gap, so the index there is the real part of a complex one, which we haven't tested and which can change fast with the wavelength. The mean index doesn't rise from 656 nm to 486, where it is 3.28 and 1.89, so it has no Abbe number.", "Sunlight (AM1.5G) offers 27.1 mA/cm² above the band gap of 1.56 eV, of which a film 500 nm thick on a mirror, with no reflection at its front, absorbs 24.3 by direct transitions. With only the radiative loss of a perfect absorber with that gap, a film's efficiency would be 28.0%. That is as uncertain as the absorption near the edge.", "The shift exceeds the gap that it corrects, so the strength of the absorption near the edge is uncertain. Where that absorption is strong, the index is uncertain too, even at long wavelengths. In a magnet one shift for all transitions is crude, and those within an ion's own shell, which colour many such crystals, are missing. Its magnetic order, with its orbitals, has less symmetry than the given structure, and so adds to any difference between polarisations. Domains, or warmth, would average that part out. With Pa and Pu, spin–orbit coupling could lower the edge by anything from almost nothing to about 1.2 eV, and no value from this spectrum is corrected for that. If p, d or f levels of Pa and Pu form a band edge, spin–orbit coupling mixes them, which can brighten a weak or forbidden transition, though not one that parity forbids. r²SCAN misplaces the f levels of Pa and Pu, so the transitions from or to them are unreliable.", "The order of its spins splits polarisations that the given structure makes alike, so the spread of the onsets is unsure, and the birefringence may owe something to that order.", "The remaining notes are on the crystal's structure and ground state.", "The ground state's moments on plutonium are the spins alone, without the orbital moments that spin–orbit coupling brings. The real moments on plutonium, and their order, may be quite different, or they may vanish.", "The magnetic order is undecided, since an order that lay near or below parallel spins in rougher runs has no final run on this structure.", "A distortion to a lower symmetry strains the crystal by up to 0.2% and shifts atoms by up to 0.02 Å, which is averaged out in the structure that is given."]}, "run_times": {"this_property": ["HSE06 single point with band energies, 2 runs (12 atoms, 48 k-points, bands at 6 k-points, spin-polarised): 8.2 to 8.9 min each on 16 vCPUs (Intel Xeon).", "PBEsol+U single point, 3 runs (12 atoms, 16 k-points, spin-polarised): 20 s to 2.5 min each on 4 vCPUs (Intel Xeon), summing to 4.2 min.", "PBEsol+U search for the lowest filling of the orbitals (12 atoms, 16 k-points, spin-polarised, light settings): 3.5 min on 4 vCPUs (Intel Xeon).", "r²SCAN single point with independent-particle optics, 2 runs (12 atoms, 245 k-points, spin-polarised): 3.7 min (1 k-point for the optics, 63 empty bands) and 21 min (84 empty bands, k·p interpolation between the k-points) on 16 vCPUs (Intel Xeon).", "Together these used 12 vCPU-hours."]}}